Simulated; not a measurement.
{"formula": "Zr2Fe2RhIrAl2", "space_group": "P-4m2", "property": "relaxed structure and formation energy", "method": {"name": "r²SCAN", "program": "dft", "known_error": "On alloys and other crystals with few anions or none in our tests, it missed measured formation enthalpies by 0.05 eV per atom and volumes by 1.5% on average. Its competing phases and elements may have used any of our builds. Put on one zero, their energies agreed within 0.13 meV per atom in nine of ten, but about one magnetic run in fifty ended in another state."}, "notes": ["A learned potential took the relaxation's first steps, and DFT finished it. No distortion of lower symmetry was looked for, except any that an order of spins or orbitals brings, so the crystal may be unstable against one.", "The values with spin–orbit coupling rest on a further run, with no atom moved. All the others leave it out.", "The hull is built from a list of measured and predicted phases of these elements, in the same method. Most of those were relaxed by a learned potential and then loosely by DFT, which in a few left the potential's cell as it was.", "In our tests the cohesive energies of 22 transition metals missed by 0.4 eV per atom on average, and a compound carries its elements' errors in proportion.", "A label such as Fe1 counts that element's sites, in the structure's order.", "Our list of phases has no other structure of this formula, so none was compared.", "r²SCAN puts the magnetic metals Cr, Fe and Co too low in energy beside many of their compounds, so one that has been made can seem unstable, most of all where that element is among its competing phases. In our tests, the formation energies of CoSb, Co₂P, Zr₂Co, HfCo₂, FeGe, FeSi and Cr₃Si lay about 0.1 to 0.2 eV per atom above measured ones, but those of Pt's alloys with Cr or Fe (CrPt₃, FePt, FePt₃ and Fe₃Pt) lay about as far below.", "In an intermetallic compound, boride, carbide or silicide of a transition metal, the gap in r²SCAN can be too wide as well as too narrow."], "caution": "Some of these results are doubtful; see the notes after them.", "structure": {"cell": {"a": 4.364, "c": 6.172}, "sites": [["Zr", "2g", 0, 0.5, 0.2472], ["Fe", "1a", 0, 0, 0], ["Fe", "1c", 0.5, 0.5, 0.5], ["Rh", "1b", 0.5, 0.5, 0], ["Ir", "1d", 0, 0, 0.5], ["Al", "2g", 0, 0.5, 0.7482]], "relaxed_in": "r²SCAN", "before_relaxation": {"source": "a calculated one from the Open Quantum Materials Database", "space_group": "P-4m2", "cell": {"a": 4.389, "c": 6.207}, "sites": [["Zr", "2g", 0, 0.5, 0.248], ["Fe", "1a", 0, 0, 0], ["Fe", "1c", 0.5, 0.5, 0.5], ["Rh", "1b", 0.5, 0.5, 0], ["Ir", "1d", 0, 0, 0.5], ["Al", "2g", 0, 0.5, 0.7502]]}}, "values": {"formation_energy_eV_per_atom": -0.629, "energy_above_hull_meV_per_atom": 127, "cohesive_energy_eV_per_atom": 5.69, "band_gap_eV": 0.28, "gap_is_direct": false, "least_direct_gap_eV": 0.3, "density_g_per_cm3": 9.09, "volume_Å3_per_atom": 14.69, "magnetic_order": "none", "formation_energy_with_spin_orbit_eV_per_atom": -0.626, "band_gap_with_spin_orbit_eV": 0.24, "least_direct_gap_with_spin_orbit_eV": 0.26, "dimensions_of_bonding": 3, "is_polar": false, "nearest_neighbours_Å": {"Zr–Fe": 2.66, "Zr–Rh": 2.66, "Fe–Al": 2.67, "Ir–Al": 2.67}, "neighbours": {"Zr": "4 Fe (2 at 2.66 and 2 at 2.68 Å), 2 Rh at 2.66 Å, 2 Ir at 2.68 Å and 6 Al (1 at 3.08 and 5 at 3.09 Å)", "Fe1": "4 Zr at 2.66 Å, 4 Al at 2.68 Å, 4 Rh at 3.09 Å and 2 Ir at 3.09 Å", "Fe2": "4 Al at 2.67 Å, 4 Zr at 2.68 Å, 4 Ir at 3.09 Å and 2 Rh at 3.09 Å", "Rh": "4 Zr at 2.66 Å, 4 Al at 2.68 Å and 6 Fe at 3.09 Å", "Ir": "4 Al at 2.67 Å, 4 Zr at 2.68 Å and 6 Fe at 3.09 Å", "Al": "4 Fe (2 at 2.67 and 2 at 2.68 Å), 2 Ir at 2.67 Å, 2 Rh at 2.68 Å and 6 Zr (1 at 3.08 and 5 at 3.09 Å)"}, "lowest_mixture_of_other_formulas": [{"formula": "Zr6Ir5Al7", "space_group": "P6_3/mcm", "share_of_atoms": 0.45, "formation_energy_eV_per_atom": -1.01, "structure_is_by_analogy": true}, {"formula": "ZrFe5", "space_group": "F-43m", "share_of_atoms": 0.3, "formation_energy_eV_per_atom": -0.113, "structure_is_by_analogy": true}, {"formula": "Rh2ZrAl", "space_group": "I4/mmm", "share_of_atoms": 0.2, "formation_energy_eV_per_atom": -1.044, "structure_is_from": "OQMD"}, {"formula": "RhAl", "space_group": "Pm-3m", "share_of_atoms": 0.05, "formation_energy_eV_per_atom": -1.167, "structure_is_from": "the Materials Project"}], "energy_above_that_mixture_meV_per_atom": 127}, "notes_on_the_results": {"notes": ["With a gap as narrow as this crystal's, r²SCAN can put the wrong valley lowest, as it does in Ge.", "The formation energy is relative to ω-Zr (lower in r²SCAN than its usual form), ferromagnetic bcc Fe, fcc Rh, fcc Ir and fcc Al.", "No lower state came from starting with parallel or opposed spins.", "The band gap is indirect, from Γ to Z. The least direct gap lies at Γ.", "Spin–orbit coupling changes the gap by at most a third, and on average narrows the direct gaps by under a third of the least one, so the bands are taken not to be inverted by it."]}, "run_times": {"relaxation_and_ground_state": ["The learned potential PET-OMat, first guess at the structure, which DFT may not use (8 atoms): 8 s on 4 vCPUs (AMD EPYC).", "r²SCAN single point, 5 runs (8 atoms): from 6 s (150 k-points, light settings) to 15 s (432 k-points) on 4 vCPUs (AMD EPYC), summing to 53 s.", "r²SCAN single point, 2 runs (16 atoms, spin-polarised, light settings): 15 s (200 k-points) and 29 s (196 k-points) on 16 vCPUs (AMD EPYC).", "r²SCAN relaxation (8 atoms, 150 k-points, 4 steps): 13 s on 4 vCPUs (AMD EPYC).", "r²SCAN relaxation (8 atoms, 256 k-points, spin-polarised, 6 steps): 19 s on 16 vCPUs (AMD EPYC).", "r²SCAN single point, 5 runs (8 atoms, spin-polarised, light settings): from 27 s (150 k-points) to 93 s (360 k-points) on 4 vCPUs (AMD EPYC), summing to 5.4 min.", "r²SCAN single point, 2 runs (16 atoms, spin-polarised): 92 s (360 k-points) and 4.3 min (180 k-points, light settings) on 16 vCPUs (AMD EPYC).", "r²SCAN relaxation, with its SCF unconverged, 2 runs (spin-polarised): 61 s (8 atoms, 256 k-points) and 4.8 min (16 atoms, 128 k-points, 1 step) on 16 vCPUs (AMD EPYC).", "r²SCAN relaxation, 4 runs (spin-polarised): from 5.3 min (8 atoms, 256 k-points, 10 steps) to 20 min (16 atoms, 128 k-points, 8 steps) on 16 vCPUs (AMD EPYC), summing to 37 min.", "r²SCAN single point with band energies, 3 runs (8 atoms, 245 k-points): from 7 s (bands at 3 k-points) to 15 s (bands at 101 k-points) on 4 vCPUs (AMD EPYC), summing to 32 s.", "r²SCAN+SOC single point with band energies (8 atoms, 96 k-points, bands at 10 k-points): 18 s on 4 vCPUs (AMD EPYC).", "r²SCAN+SOC single point with band energies (8 atoms, 96 k-points, with a search for the band edges over many further k-points): 7 s on 16 vCPUs (AMD EPYC).", "Together these used 14 vCPU-hours."]}}